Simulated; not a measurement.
{"formula": "Sc3CuAg2", "space_group": "P4/mmm", "property": "Bader charges", "method": {"name": "r²SCAN, with Bader's analysis of the density", "program": "our DFT code", "known_error": "In our tests on over 100 crystals, our DFT code's and VASP's mean charges of an element differed by 0.01 e in the median, and by about 0.3 e at most, in perchlorates, where our DFT code's match a calculation with all the electrons."}, "notes": ["A Bader charge is not an oxidation state: in a salt it's usually smaller, and in an alloy it also counts how the atoms share the space.", "Our own script averages the atoms' charges, and gives any maximum of the density on a bond between two like atoms of a non-metal or metalloid to those atoms.", "Electrons between the atoms, as in an electride, count as an atom's unless the density has a maximum there."], "values": {"mean_charges_e": {"Sc": 1.52, "Cu": -1.57, "Ag": -1.5}, "mean_basin_volumes_Å3": {"Sc": 12.0, "Cu": 23.4, "Ag": 27.1}}, "structure": {"cell": {"a": 3.328, "c": 10.247}, "sites": [["Sc", "1a", 0, 0, 0], ["Sc", "2g", 0, 0, 0.3471], ["Cu", "1d", 0.5, 0.5, 0.5], ["Ag", "2h", 0.5, 0.5, 0.1729]], "relaxed_in": "r²SCAN", "starting_structure": "a calculated one from the Alexandria database"}, "ground_state": {"method": "r²SCAN", "program": "our DFT code", "energy_above_hull_meV_per_atom": 4, "magnetic_order": "none"}, "run_times": {"this_property": ["Our DFT code, r²SCAN single point with Bader charges (6 atoms, 768 k-points): 18 s on 4 vCPUs (AMD EPYC)."]}}